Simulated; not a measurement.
{"formula": "IrZn2", "space_group": "Cmcm", "property": "electric field gradients and quadrupole couplings", "method": {"name": "r²SCAN", "program": "dft", "known_error": "These runs use's own PAW data, which differ from the ground state's."}, "notes": ["The gradients are for atoms at rest. Vzz is the tensor's principal value of largest size. A coupling is the size of eQVzz/h, for the isotope's tabulated quadrupole moment Q (Stone, IAEA, INDC(NDS)-0833, 2021). A site's number counts its element's sites in the structure's order.", "Spin–orbit coupling is left out, which can move the gradients at and beside Ir. In our tests it moved some heavy elements' by next to nothing, and Bi's in Bi₂Se₃ by over half."], "caution": "Some of these results are doubtful; see the notes after them.", "values": {"sites": {"Ir": {"Vzz_1e21_V_per_m2": -16.1, "asymmetry": 0.14, "Vzz_axis": "along a", "isotope": "191Ir", "quadrupole_coupling_size_MHz": 317, "highest_NQR_line_MHz": 159}, "Zn1": {"Vzz_1e21_V_per_m2": -3.19, "asymmetry": 0.79, "isotope": "67Zn", "quadrupole_coupling_size_MHz": 9.4, "highest_NQR_line_MHz": 2.57}, "Zn2": {"Vzz_1e21_V_per_m2": -5.23, "asymmetry": 0.96, "isotope": "67Zn", "quadrupole_coupling_size_MHz": 15.4, "highest_NQR_line_MHz": 4.11}}}, "structure": {"cell": {"a": 2.986, "b": 13.16, "c": 4.163}, "sites": [["Ir", "4c", 0, 0.1049, 0.25], ["Zn", "4c", 0, 0.4375, 0.25], ["Zn", "4c", 0, 0.7687, 0.25]], "relaxed_in": "r²SCAN", "starting_structure": "a calculated one from the Alexandria database"}, "ground_state": {"method": "r²SCAN", "program": "dft", "energy_above_hull_meV_per_atom": 6, "magnetic_order": "none"}, "notes_on_the_results": {"notes": ["By Löwdin's projections in the DFT code, Ir's d orbitals hold 8.59 electrons, and dxy + dx²−y² − (dxz + dyz)/2 − dz² is +0.10, with z along the axis of Vzz. These counts move charge from anions to cations, so they compare only between sites with like neighbours, and to about 0.03 electron. A positive imbalance makes Vzz more positive, but uneven p orbitals, which aren't counted, often outweigh it.", "The gradient at Ir is less sure than the known error says.", "At Zn1 and Zn2, a coarser mesh of k-points may change the gradient by up to a quarter, or by 0.04 × 10²¹ V/m² where it is small.", "Where the asymmetry is near 1, Vzz's sign and axis say little."]}, "run_times": {"this_property": ["r²SCAN single point with electric field gradients (6 atoms, 4,860 k-points): 1.9 min on 4 vCPUs (Intel Xeon).", "r²SCAN single point with electric field gradients on a coarser k-mesh as a check (6 atoms, 2,250 k-points): 42 s on 4 vCPUs (Intel Xeon).", "r²SCAN single point (6 atoms, 1,120 k-points): 24 s on 4 vCPUs (AMD EPYC).", "Together these used 12 vCPU-minutes."]}}